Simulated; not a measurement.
{"formula": "TlTiVO6", "space_group": "P4_2nm", "property": "refractive index and optical absorption", "method": {"name": "r²SCAN by independent particles, moved to HSE06's gap, without excitons, local fields, phonons or spin–orbit coupling", "program": "dft", "known_error": "In our tests on 54 crystals with direct gaps over 1.2 eV, it missed the refractive index measured below the gap by 3% on average, while Abbe numbers were about a quarter too high, and absorption near the edge was often only half the measured."}, "notes": ["The onsets share the error of HSE06's gap. In our tests on 150 semiconductors to which it gave 1 to 4 eV, HSE06 missed the measured gap by 0.3 eV on average, and was up to about 1 eV too narrow in ionic ones."], "caution": "Some of these results are doubtful; see the notes after them.", "values": {"refractive_index_at_long_wavelengths": 2.75, "electronic_permittivity": 7.57, "refractive_index_at_589_nm": 3.12, "refractive_index_at_589_nm_by_polarisation": {"across c": 3.23, "along c": 2.9}, "birefringence_at_long_wavelengths": 0.143, "birefringence_at_589_nm": 0.329, "abbe_number": null, "onset_of_direct_absorption_at_1_per_μm_eV": 2.4, "onset_above_band_gap_eV": 0.48, "onset_of_direct_absorption_at_10_per_μm_eV": 2.63, "direct_absorption_at_589_nm_per_μm": 0.015, "efficiency_of_an_ideal_solar_cell_0.5_μm_thick_by_direct_absorption_percent": 11.7}, "structure": {"cell": {"a": 4.692, "c": 9.23}, "sites": [["Tl", "2a", 0, 0, 0], ["Ti", "2a", 0, 0, 0.3307], ["V", "2a", 0, 0, 0.6695], ["O", "4c", 0.2207, 0.2207, 0.1859], ["O", "4c", 0.175, 0.175, 0.5009], ["O", "4c", 0.2089, 0.2089, 0.801]], "relaxed_in": "r²SCAN", "starting_structure": "a guess, made by putting other elements into a known structure and scaling its cell"}, "ground_state": {"method": "r²SCAN", "program": "dft", "energy_above_hull_meV_per_atom": 132, "magnetic_order": "none"}, "notes_on_the_results": {"notes": ["Every transition is moved up by 1.03 eV, which makes the least direct gap 1.92 eV, as in HSE06. That is also its band gap.", "The transition across r²SCAN's least direct gap, at Γ, is forbidden or nearly so: its Kane energy 2|p|²/m is under 0.01 eV. The first transition at that point whose mean Kane energy is 1 eV or more lies 0.92 eV higher.", "Direct absorption that is under 1 per μm, but can still matter in a thick piece, begins at the least direct gap of 1.92 eV.", "Some polarisation reaches 1 per μm at 2.39 eV, and at 2.53 eV all of them do, a spread of 0.15 eV. By axis, it is first reached at 2.39 eV across c and 2.53 eV along c.", "Up to 9 eV, the mean ε₂, smoothed by 0.1 eV, has peaks of 9.4 at 3.6 eV and 8.1 at 5.1 eV.", "Light of 589 nm lies above the direct gap, so the index there is the real part of a complex one, which we haven't tested and which can change fast with the wavelength. The mean index rises by 0.6176 from 656 to 486 nm, for an Abbe number of 3.4, which doesn't count, since the crystal absorbs at or near those wavelengths.", "Sunlight (AM1.5G) offers 16.4 mA/cm² above the band gap of 1.92 eV, of which a film 500 nm thick on a mirror, with no reflection at its front, absorbs 7.9. With only the radiative loss of a perfect absorber with that gap, a film's efficiency would be 11.7%. That is as uncertain as the absorption near the edge.", "The shift exceeds the gap that it corrects, so the strength of the absorption near the edge is uncertain. If p, d or f levels of Tl form a band edge, spin–orbit coupling mixes them, which can brighten a weak or forbidden transition, though not one that parity forbids, and can shrink the spread between polarisations.", "The remaining notes are on the crystal's structure and ground state.", "At its size, the gap in r²SCAN is typically 20 to 40% too narrow, by our tests, and can be under half the real one."]}, "run_times": {"this_property": ["HSE06 single point with band energies (18 atoms, 64 k-points, bands at 1 k-point): 25 s on 16 vCPUs (Intel Xeon).", "r²SCAN single point with independent-particle optics (18 atoms, 192 k-points, 48-point k-mesh for the optics, 142 bands, k·p interpolation between the k-points): 1.7 min on 4 vCPUs (Intel Xeon).", "r²SCAN single point with independent-particle optics (18 atoms, 192 k-points, 1 k-point for the optics, 43 empty bands): 32 s on 4 vCPUs (Intel Xeon).", "Together these used 15 vCPU-minutes."]}}